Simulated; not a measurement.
{"formula": "K2Sc2PuS6", "space_group": "C2/m", "property": "orbital make-up of the electronic states", "method": {"name": "r²SCAN+rVV10, with Löwdin's projections of the states", "program": "our DFT code", "known_error": "In our tests on 61 crystals, our DFT code and VASP agreed within 0.05 eV on a centre and 1 point on a share nine times in ten, but another choice of orbitals often changes a share by 10 to 60% of itself, and typically moves a centre by 0.1 eV, or by 0.3 for an early metal's d and 0.7 for a metal's p."}, "notes": ["Our DFT code projects the states on free atoms' orbitals, made orthogonal by Löwdin's method, and our own script averages over energy, so counts and shares are approximate.", "A shell's centre is the mean energy of the middle 80% of its filled states, over all its element's atoms, and its marks are the means around their 10% and 90% points. Its count includes its share of the bonds, so a formally empty shell has one too.", "Energies are from the valence-band top, and states are counted down to −12 eV, or −17 for K 3p, Sc 3d, Pu 6d and S 3p. A shell may have gaps between its marks, so its centre is a mean and needn't be a level. Weight in a distant band can pull a mark far out, and the centre too.", "In reality the 5f states of Pu are much changed by spin–orbit coupling and by correlation, which are left out, so their figures are only a rough guide.", "The shares of the highest filled and the lowest empty state are means over any states that are degenerate with them. Those within 0.3 eV can differ, since a flatter band nearby can outweigh that state.", "The rest of the states lies in shells that aren't named, such as most elements' outer s, or in no orbital, as between the atoms. Most metals' empty p shells aren't projected on, so their neighbours' counts and shares take in part of that weight.", "The d shells of Sc and Pu are wide enough to take in part of the neighbours' states, so their weight in the filled states can be too high.", "The remaining notes are on the crystal's structure and ground state.", "A partly filled 5f shell has several states in r²SCAN, and a calculation can end in one that is up to 0.1 eV per atom above the lowest, with another gap and another ranking of the magnetic orders.", "r²SCAN puts the filled 5f levels of plutonium too high and the empty ones too low, so the real gap may be much wider than r²SCAN's.", "r²SCAN+rVV10 can choose the wrong magnetic order, or give one to a crystal that really has none."], "caution": "The crystal's structure or ground state is in some doubt; see the notes after the results.", "structure": {"cell": {"a": 6.597, "b": 11.556, "c": 7.71, "beta": 106.75}, "sites": [["K", "4g", 0, 0.1657, 0], ["Sc", "4h", 0, 0.3331, 0.5], ["Pu", "2c", 0, 0, 0.5], ["S", "4i", 0.2778, 0, 0.3068], ["S", "8j", 0.2336, 0.1718, 0.6923]], "relaxed_in": "r²SCAN+rVV10", "starting_structure": "a calculated one from the Alexandria database"}, "values": {"filled_shells": {"K 3p": {"electrons_per_atom": 6.0, "centre_eV": -13.32, "lower_mark_eV": -13.5, "upper_mark_eV": -12.9}, "Sc 3d": {"electrons_per_atom": 1.6, "centre_eV": null, "lower_mark_eV": null, "upper_mark_eV": -1.3}, "Pu 6d": {"electrons_per_atom": 2.5, "centre_eV": null, "lower_mark_eV": null, "upper_mark_eV": -1.9}, "Pu 5f": {"electrons_per_atom": 5.0, "centre_eV": -1.33, "lower_mark_eV": -2.4, "upper_mark_eV": -0.5}, "S 3p": {"electrons_per_atom": 4.8, "centre_eV": -2.11, "lower_mark_eV": -3.3, "upper_mark_eV": -0.9}}, "shares_within_0.3_eV_of_the_valence_band_top_percent": {"Pu 5f": 50, "S 3p": 44, "Sc 3d": 3, "Pu 6d": 1, "the rest": 2}, "shares_within_0.3_eV_of_the_conduction_band_bottom_percent": {"Pu 5f": 82, "S 3p": 11, "Sc 3d": 5, "the rest": 2}, "shares_of_the_highest_filled_state_percent": {"Pu 5f": 54, "S 3p": 45, "the rest": 1}, "shares_of_the_lowest_empty_state_percent": {"Pu 5f": 90, "Sc 3d": 4, "S 3p": 4, "the rest": 1}, "other_spins_edge_below_the_valence_band_top_eV": 0.6, "other_spins_edge_above_the_conduction_band_bottom_eV": 1.01, "top_and_bottom_have_opposite_spins": false}, "ground_state": {"method": "r²SCAN+rVV10", "program": "our DFT code", "energy_above_hull_meV_per_atom": 20, "magnetic_order": "ferromagnetic", "kind_of_order_is_decided_in_this_method": false}, "notes_on_the_results": {"notes": ["Part of Sc 3d lies far down, among the s bands, which pull its lower mark down to −8.6 eV, and can pull its centre too, which comes out at −2.60 eV, so neither is given as a value.", "Part of Pu 6d lies far down, among the s bands, which pull its lower mark down to −11.9 eV, and can pull its centre too, which comes out at −4.81 eV, so neither is given as a value.", "The highest energy at which K 3p holds most of the states is −13.15 eV, and the next band begins 0.40 eV above that.", "The remaining notes are on the crystal's structure and ground state.", "The ground state's moments on plutonium are the spins alone, without the orbital moments that spin–orbit coupling brings. The real moments on plutonium, and their order, may be quite different, or they may vanish.", "The magnetic order is undecided, since the lowest states are too close to rank with confidence.", "The gap depends on the order: in r²SCAN+rVV10 and on the same k-points, another state, with opposed spins and no net moment, has a gap that is 0.16 eV wider.", "A distortion to a lower symmetry strains the crystal by up to 0.5% and shifts atoms by up to 0.01 Å, which is averaged out in the structure that is given."]}, "run_times": {"this_property": ["Our DFT code, r²SCAN+rVV10 single point with density of states (22 atoms, 60 k-points, 360-point k-mesh for the density of states, spin-polarised): 5.9 min on 16 vCPUs (AMD EPYC)."]}}